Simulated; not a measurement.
{"formula": "TiGeO3", "space_group": "I4/m", "property": "Bader charges", "method": {"name": "r²SCAN+U+rVV10 (U = 1.4 eV on Ti), with Bader's analysis of the density", "program": "our DFT code", "known_error": "In our tests on over 100 crystals, our DFT code's and VASP's mean charges of an element differed by 0.01 e in the median, and by about 0.3 e at most, in perchlorates, where our DFT code's match a calculation with all the electrons."}, "notes": ["Sites are numbered by element in the order of the structure's list, and are given only where an element's atoms differ by 0.05 e or more.", "A Bader charge is not an oxidation state: in a salt it's usually smaller, and in an alloy it also counts how the atoms share the space.", "Our own script averages the atoms' charges, and gives any maximum of the density on a bond between two like atoms of a non-metal or metalloid to those atoms.", "The remaining notes are on the crystal's structure and ground state.", "In our tests on oxides, the gap in r²SCAN with a U missed measured ones by 0.5 eV on average, and was about as often too wide as too narrow."], "values": {"mean_charges_e": {"Ti": 2.34, "Ge": 1.38, "O": -1.24}, "charges_of_unlike_sites_e": {"O1": -1.18, "O2": -1.3, "O3": -1.23}, "mean_basin_volumes_Å3": {"Ti": 7.0, "Ge": 19.6, "O": 13.2}}, "structure": {"cell": {"a": 12.173, "c": 3.691}, "sites": [["Ti", "8h", 0.0351, 0.3535, 0], ["Ge", "8h", 0.3118, 0.3607, 0], ["O", "8h", 0.0547, 0.763, 0], ["O", "8h", 0.1048, 0.5259, 0], ["O", "8h", 0.1744, 0.2959, 0]], "relaxed_in": "r²SCAN+U+rVV10 (U = 1.4 eV on Ti)", "starting_structure": "a guess, made by putting other elements into another crystal's structure, and relaxing or resizing it with learned potentials"}, "ground_state": {"method": "r²SCAN+U+rVV10", "program": "our DFT code", "energy_above_hull_meV_per_atom": 195, "magnetic_order": "none"}, "notes_on_the_results": {"notes": ["The basins leave out 3% of the cell, where the density is under 0.001 electrons per bohr³.", "The remaining notes are on the crystal's structure and ground state.", "Another structure of this formula, one from the Materials Project in space group R-3, lies 76 meV per atom below the crystal."]}, "run_times": {"this_property": ["Our DFT code, r²SCAN+U+rVV10 single point with Bader charges (20 atoms, 135 k-points): 16 s on 16 vCPUs (AMD EPYC)."]}}